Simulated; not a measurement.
{"formula": "ScRuGa5", "space_group": "P4/mmm", "property": "relaxed structure and formation energy", "method": {"name": "r²SCAN", "program": "dft", "known_error": "On alloys and other crystals with few anions or none in our tests, it missed measured formation enthalpies by 0.05 eV per atom and volumes by 1.5% on average. Its competing phases and elements may have used any of our builds. Put on one zero, their energies agreed within 0.13 meV per atom in nine of ten, but about one magnetic run in fifty ended in another state."}, "notes": ["A learned potential took the relaxation's first steps, and DFT finished it. No distortion of lower symmetry was looked for, except any that an order of spins or orbitals brings, so the crystal may be unstable against one.", "The hull is built from a list of measured and predicted phases of these elements, in the same method. Most of those were relaxed by a learned potential and then loosely by DFT, which in a few left the potential's cell as it was.", "In our tests the cohesive energies of 22 transition metals missed by 0.4 eV per atom on average, and a compound carries its elements' errors in proportion.", "The states at the Fermi level are averaged over about 0.1 eV.", "A label such as Ga1 counts that element's sites, in the structure's order.", "The formation energy is relative to hcp Sc (ferromagnetic in r²SCAN, unlike the real metal; the moments lower that metal by about 40 meV per Sc atom), hcp Ru and α-Ga.", "Our list of phases has no other structure of this formula, so none was compared."], "values": {"formation_energy_eV_per_atom": -0.481, "energy_above_hull_meV_per_atom": 14, "cohesive_energy_eV_per_atom": 3.98, "band_gap_eV": 0.0, "states_at_fermi_level_per_eV_per_atom": 0.33, "unenhanced_sommerfeld_coefficient_mJ_per_K2_per_mol_of_atoms": 0.79, "density_g_per_cm3": 6.96, "volume_Å3_per_atom": 16.86, "magnetic_order": "none", "dimensions_of_bonding": 3, "is_polar": false, "nearest_neighbours_Å": {"Ru–Ga": 2.5, "Ga–Ga": 2.71, "Sc–Ga": 2.89}, "neighbours": {"Sc": "12 Ga (8 at 2.89 and 4 at 2.98 Å) and 2 Ru at 3.33 Å", "Ru": "8 Ga at 2.50 Å and 2 Sc at 3.33 Å", "Ga1": "8 Ga at 2.89 Å and 4 Sc at 2.98 Å [cuboctahedron]", "Ga2": "2 Ru at 2.50 Å, 7 Ga (1 at 2.71, 2 at 2.89 and 4 at 2.98 Å) and 2 Sc at 2.89 Å"}, "lowest_mixture_of_other_formulas": [{"formula": "RuGa3", "space_group": "P4_2/mnm", "share_of_atoms": 0.571, "formation_energy_eV_per_atom": -0.398, "structure_is_from": "the Materials Project"}, {"formula": "ScGa2", "space_group": "Imma", "share_of_atoms": 0.429, "formation_energy_eV_per_atom": -0.624, "structure_is_from": "the Materials Project"}], "energy_above_that_mixture_meV_per_atom": 14}, "structure": {"cell": {"a": 4.209, "c": 6.661}, "sites": [["Sc", "1a", 0, 0, 0], ["Ru", "1b", 0, 0, 0.5], ["Ga", "1c", 0.5, 0.5, 0], ["Ga", "4i", 0, 0.5, 0.2965]], "relaxed_in": "r²SCAN", "before_relaxation": {"source": "a calculated one from the Open Quantum Materials Database", "space_group": "P4/mmm", "cell": {"a": 4.25, "c": 6.701}, "sites": [["Sc", "1a", 0, 0, 0], ["Ru", "1b", 0, 0, 0.5], ["Ga", "1c", 0.5, 0.5, 0], ["Ga", "4i", 0, 0.5, 0.2957]]}}, "notes_on_the_results": {"notes": ["The relaxed crystal is itself among the listed phases, one built by analogy.", "No lower state came from starting with parallel or opposed spins."]}, "run_times": {"relaxation_and_ground_state": ["The learned potential PET-MAD, first guess at the structure, which DFT may not use (7 atoms): 11 s on 4 vCPUs (AMD EPYC).", "r²SCAN single point, 10 runs: from 6 s (7 atoms, 294 k-points, light settings) to 22 s (14 atoms, 147 k-points, spin-polarised, light settings) on 4 vCPUs, summing to 2.1 min.", "r²SCAN relaxation (7 atoms, 384 k-points, 5 steps): 16 s on 4 vCPUs (AMD EPYC).", "r²SCAN single point with band energies (7 atoms, 384 k-points, bands at 186 k-points): 14 s on 4 vCPUs (AMD EPYC).", "Together these used 11 vCPU-minutes."]}}